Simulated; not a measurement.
{"material": "amorphous Y₀.₆B₀.₄O₁.₅ on 4H-SiC", "family": "amorphous insulators on GaN and silicon carbide", "design": {"channel": "4H-SiC", "host": "Y", "guest": "B", "share": 0.4, "nitrogen": 0}, "what": "one periodic stack of amorphous Y₀.₆B₀.₄O₁.₅ and 4H-SiC(0001), with two interfaces", "formula": "Y24B16C120H24O72Si120", "method": "Quenched from the melt with the learned potential PET-MAD, and partly relaxed in r²SCAN with the channel's inner planes held. The barriers use this stack's line-up, HSE06 edges for the channel, and dielectric-dependent PBE0 edges for the vibrating glass. The channel is two mirrored halves, whose backs are capped with hydrogen and face each other across a gap.", "check_against_measurements": {"summary": "Barriers for holes were compared with 18 photoemission values from three groups, mostly of simple oxides on GaN. A change of insulator within one group's values was 0.63 eV off, against 1.03 eV for predicting no change, but among the metal oxides alone it was hardly better than predicting no change. Barriers for electrons failed the same check (1.6 eV off, no better than no change), and oxynitrides, the interface's own dipole and the other properties are unchecked.", "properties": {"barrier for holes": {"bar": "missed, with an error in a change of 0.63 eV, where 0.5 was allowed and predicting no change gives 1.03", "least_change_taken_as_resolved": "0.65 eV"}}, "failed": {"barrier for electrons": "an error in a change of 1.63 eV, against a bar of 0.50 and 1.60 for predicting no change"}}, "known_limit": "Against 12 measured cases on GaN and SiC, ten of this method's conduction edges were within about 0.8 eV, as often high as low. MgO's was about 3 eV too low, and that of an oxide of Al and Ti 1.5 eV too high. So a change in the barrier for electrons between insulators was no better than predicting none.", "caveats": ["By our own rule, a cell is partly crystallised if its cations' strongest Bragg peak is over half a perfect crystal's. Glassy ones have 0.15 to 0.4 of it, and some lie between.", "The hybrid's gaps of these glasses can miss those of real films by about 2 eV either way. Silica's is 9.9 eV against a measured 8.9 (Afanas'ev and Stesmans, 2000), and MgO's barriers on GaN are 2.3 eV for holes and 0.1 for electrons, against a measured 1.2 and 2.8 (Supardan and colleagues, 2019)."], "quench_ps": 13.8, "partly_crystallised": false, "strongest_bragg_peak_of_the_cations": 0.149, "barriers_ev": {"electrons": 0.946, "holes": 2.736}, "r2scan_gap_at_one_k_point_ev": 1.83, "largest_force_left_ev_angstrom": 0.073, "structure_from_learned_potential": {"lattice_angstrom": [[9.228, 5.328, 0.0], [-9.228, 5.328, 0.0], [0.0, 0.0, 44.882]], "sites_fractional": [["Si", 0.0023, 0.5023, 0.611], ["Si", 0.1617, 0.8312, 0.6088], ["Si", 0.0014, 0.0058, 0.6113], ["Si", 0.1735, 0.3406, 0.6129], ["Si", 0.3372, 0.6758, 0.6103], ["Si", 0.3376, 0.1647, 0.611], ["Si", 0.5017, 0.5035, 0.6108], ["Si", 0.6703, 0.8364, 0.6124], ["Si", 0.5071, 0.004, 0.6097], ["Si", 0.6696, 0.3369, 0.6106], ["Si", 0.8375, 0.67, 0.6084], ["Si", 0.8403, 0.1743, 0.6101], ["C", 0.167, 0.6691, 0.5959], ["C", 0.3335, 0.9969, 0.597], ["C", 0.1707, 0.1706, 0.5982], ["C", 0.3366, 0.5058, 0.5971], ["C", 0.5062, 0.8372, 0.5965], ["C", 0.5009, 0.3349, 0.5969], ["C", 0.6698, 0.6696, 0.5972], ["C", 0.835, 0.0023, 0.597], ["C", 0.6708, 0.1717, 0.596], ["C", 0.836, 0.5027, 0.5963], ["C", 0.0007, 0.8388, 0.5958], ["C", 0.0075, 0.339, 0.5967], ["Si", 0.1667, 0.6668, 0.5543], ["Si", 0.3332, 0.9992, 0.5545], ["Si", 0.1671, 0.1677, 0.5553], ["Si", 0.3333, 0.5006, 0.5549], ["Si", 0.5015, 0.8339, 0.5546], ["Si", 0.4999, 0.3335, 0.5548], ["Si", 0.6668, 0.6673, 0.5547], ["Si", 0.8333, 0.0001, 0.5549], ["Si", 0.6674, 0.1677, 0.5544], ["Si", 0.8336, 0.4999, 0.5544], ["Si", 0.0, 0.8347, 0.5539], ["Si", 0.0019, 0.3345, 0.5548], ["C", 0.1667, 0.5, 0.5406], ["C", 0.3333, 0.8333, 0.5406], ["C", 0.1667, 1.0, 0.5406], ["C", 0.3333, 0.3333, 0.5406], ["C", 0.5, 0.6667, 0.5406], ["C", 0.5, 0.1667, 0.5406], ["C", 0.6667, 0.5, 0.5406], ["C", 0.8333, 0.8333, 0.5406], ["C", 0.6667, 1.0, 0.5406], ["C", 0.8333, 0.3333, 0.5406], ["C", 0.0, 0.6667, 0.5406], ["C", 0.0, 0.1667, 0.5406], ["Si", 0.1667, 0.5, 0.4984], ["Si", 0.3333, 0.8333, 0.4984], ["Si", 0.1667, 1.0, 0.4984], ["Si", 0.3333, 0.3333, 0.4984], ["Si", 0.5, 0.6667, 0.4984], ["Si", 0.5, 0.1667, 0.4984], ["Si", 0.6667, 0.5, 0.4984], ["Si", 0.8333, 0.8333, 0.4984], ["Si", 0.6667, 1.0, 0.4984], ["Si", 0.8333, 0.3333, 0.4984], ["Si", 0.0, 0.6667, 0.4984], ["Si", 0.0, 0.1667, 0.4984], ["C", 0.1667, 0.6667, 0.4843], ["C", 0.3333, 0.0, 0.4843], ["C", 0.1667, 0.1667, 0.4843], ["C", 0.3333, 0.5, 0.4843], ["C", 0.5, 0.8333, 0.4843], ["C", 0.5, 0.3333, 0.4843], ["C", 0.6667, 0.6667, 0.4843], ["C", 0.8333, 0.0, 0.4843], ["C", 0.6667, 0.1667, 0.4843], ["C", 0.8333, 0.5, 0.4843], ["C", 0.0, 0.8333, 0.4843], ["C", 0.0, 0.3333, 0.4843], ["Si", 0.1667, 0.6667, 0.4423], ["Si", 0.3333, 0.0, 0.4423], ["Si", 0.1667, 0.1667, 0.4423], ["Si", 0.3333, 0.5, 0.4423], ["Si", 0.5, 0.8333, 0.4423], ["Si", 0.5, 0.3333, 0.4423], ["Si", 0.6667, 0.6667, 0.4423], ["Si", 0.8333, 0.0, 0.4423], ["Si", 0.6667, 0.1667, 0.4423], ["Si", 0.8333, 0.5, 0.4423], ["Si", 0.0, 0.8333, 0.4423], ["Si", 0.0, 0.3333, 0.4423], ["C", 1.0, 0.5, 0.4284], ["C", 0.1667, 0.8333, 0.4284], ["C", 0.0, 0.0, 0.4284], ["C", 0.1667, 0.3333, 0.4284], ["C", 0.3333, 0.6667, 0.4284], ["C", 0.3333, 0.1667, 0.4284], ["C", 0.5, 0.5, 0.4284], ["C", 0.6667, 0.8333, 0.4284], ["C", 0.5, 1.0, 0.4284], ["C", 0.6667, 0.3333, 0.4284], ["C", 0.8333, 0.6667, 0.4284], ["C", 0.8333, 0.1667, 0.4284], ["Si", 1.0, 0.5, 0.3862], ["Si", 0.1667, 0.8333, 0.3862], ["Si", 0.0, 0.0, 0.3862], ["Si", 0.1667, 0.3333, 0.3862], ["Si", 0.3333, 0.6667, 0.3862], ["Si", 0.3333, 0.1667, 0.3862], ["Si", 0.5, 0.5, 0.3862], ["Si", 0.6667, 0.8333, 0.3862], ["Si", 0.5, 1.0, 0.3862], ["Si", 0.6667, 0.3333, 0.3862], ["Si", 0.8333, 0.6667, 0.3862], ["Si", 0.8333, 0.1667, 0.3862], ["C", 0.1667, 0.6667, 0.3721], ["C", 0.3333, 0.0, 0.3721], ["C", 0.1667, 0.1667, 0.3721], ["C", 0.3333, 0.5, 0.3721], ["C", 0.5, 0.8333, 0.3721], ["C", 0.5, 0.3333, 0.3721], ["C", 0.6667, 0.6667, 0.3721], ["C", 0.8333, 0.0, 0.3721], ["C", 0.6667, 0.1667, 0.3721], ["C", 0.8333, 0.5, 0.3721], ["C", 0.0, 0.8333, 0.3721], ["C", 0.0, 0.3333, 0.3721], ["H", 0.1667, 0.6667, 0.3483], ["H", 0.3333, 0.0, 0.3483], ["H", 0.1667, 0.1667, 0.3483], ["H", 0.3333, 0.5, 0.3483], ["H", 0.5, 0.8333, 0.3483], ["H", 0.5, 0.3333, 0.3483], ["H", 0.6667, 0.6667, 0.3483], ["H", 0.8333, 0.0, 0.3483], ["H", 0.6667, 0.1667, 0.3483], ["H", 0.8333, 0.5, 0.3483], ["H", 0.0, 0.8333, 0.3483], ["H", 0.0, 0.3333, 0.3483], ["Si", 0.9972, 0.498, 0.9995], ["Si", 0.1671, 0.8299, 0.9977], ["Si", 0.9989, 0.0029, 0.9988], ["Si", 0.1633, 0.3342, 0.9975], ["Si", 0.3303, 0.6664, 0.0001], ["Si", 0.3335, 0.1668, 0.9981], ["Si", 0.4978, 0.5028, 0.999], ["Si", 0.6673, 0.8337, 0.0051], ["Si", 0.5025, 0.0008, 0.9984], ["Si", 0.6671, 0.3382, 0.9999], ["Si", 0.8393, 0.6729, 0.9999], ["Si", 0.8296, 0.168, 0.0001], ["C", 0.165, 0.6661, 0.0141], ["C", 0.334, 0.9991, 0.0125], ["C", 0.1668, 0.1687, 0.0128], ["C", 0.3309, 0.5, 0.0134], ["C", 0.4992, 0.8337, 0.0142], ["C", 0.4978, 0.3353, 0.0134], ["C", 0.667, 0.6664, 0.0144], ["C", 0.8332, 0.0013, 0.0145], ["C", 0.664, 0.1685, 0.0141], ["C", 0.8337, 0.5029, 0.0143], ["C", 0.0049, 0.8388, 0.0135], ["C", 0.9986, 0.3323, 0.014], ["Si", 0.166, 0.6666, 0.0558], ["Si", 0.3333, 0.9999, 0.055], ["Si", 0.167, 0.1672, 0.0551], ["Si", 0.3321, 0.4992, 0.0555], ["Si", 0.4996, 0.8336, 0.0565], ["Si", 0.499, 0.3333, 0.0555], ["Si", 0.6666, 0.666, 0.0565], ["Si", 0.834, 0.0005, 0.0566], ["Si", 0.6659, 0.1673, 0.0558], ["Si", 0.8337, 0.5004, 0.0559], ["Si", 0.0018, 0.8347, 0.0555], ["Si", 0.0001, 0.3334, 0.0557], ["C", 0.1667, 0.5, 0.07], ["C", 0.3333, 0.8333, 0.07], ["C", 0.1667, 1.0, 0.07], ["C", 0.3333, 0.3333, 0.07], ["C", 0.5, 0.6667, 0.07], ["C", 0.5, 0.1667, 0.07], ["C", 0.6667, 0.5, 0.07], ["C", 0.8333, 0.8333, 0.07], ["C", 0.6667, 1.0, 0.07], ["C", 0.8333, 0.3333, 0.07], ["C", 0.0, 0.6667, 0.07], ["C", 0.0, 0.1667, 0.07], ["Si", 0.1667, 0.5, 0.1122], ["Si", 0.3333, 0.8333, 0.1122], ["Si", 0.1667, 1.0, 0.1122], ["Si", 0.3333, 0.3333, 0.1122], ["Si", 0.5, 0.6667, 0.1122], ["Si", 0.5, 0.1667, 0.1122], ["Si", 0.6667, 0.5, 0.1122], ["Si", 0.8333, 0.8333, 0.1122], ["Si", 0.6667, 1.0, 0.1122], ["Si", 0.8333, 0.3333, 0.1122], ["Si", 0.0, 0.6667, 0.1122], ["Si", 0.0, 0.1667, 0.1122], ["C", 0.1667, 0.6667, 0.1263], ["C", 0.3333, 0.0, 0.1263], ["C", 0.1667, 0.1667, 0.1263], ["C", 0.3333, 0.5, 0.1263], ["C", 0.5, 0.8333, 0.1263], ["C", 0.5, 0.3333, 0.1263], ["C", 0.6667, 0.6667, 0.1263], ["C", 0.8333, 0.0, 0.1263], ["C", 0.6667, 0.1667, 0.1263], ["C", 0.8333, 0.5, 0.1263], ["C", 0.0, 0.8333, 0.1263], ["C", 0.0, 0.3333, 0.1263], ["Si", 0.1667, 0.6667, 0.1683], ["Si", 0.3333, 0.0, 0.1683], ["Si", 0.1667, 0.1667, 0.1683], ["Si", 0.3333, 0.5, 0.1683], ["Si", 0.5, 0.8333, 0.1683], ["Si", 0.5, 0.3333, 0.1683], ["Si", 0.6667, 0.6667, 0.1683], ["Si", 0.8333, 0.0, 0.1683], ["Si", 0.6667, 0.1667, 0.1683], ["Si", 0.8333, 0.5, 0.1683], ["Si", 0.0, 0.8333, 0.1683], ["Si", 0.0, 0.3333, 0.1683], ["C", 1.0, 0.5, 0.1822], ["C", 0.1667, 0.8333, 0.1822], ["C", 0.0, 0.0, 0.1822], ["C", 0.1667, 0.3333, 0.1822], ["C", 0.3333, 0.6667, 0.1822], ["C", 0.3333, 0.1667, 0.1822], ["C", 0.5, 0.5, 0.1822], ["C", 0.6667, 0.8333, 0.1822], ["C", 0.5, 1.0, 0.1822], ["C", 0.6667, 0.3333, 0.1822], ["C", 0.8333, 0.6667, 0.1822], ["C", 0.8333, 0.1667, 0.1822], ["Si", 1.0, 0.5, 0.2244], ["Si", 0.1667, 0.8333, 0.2244], ["Si", 0.0, 0.0, 0.2244], ["Si", 0.1667, 0.3333, 0.2244], ["Si", 0.3333, 0.6667, 0.2244], ["Si", 0.3333, 0.1667, 0.2244], ["Si", 0.5, 0.5, 0.2244], ["Si", 0.6667, 0.8333, 0.2244], ["Si", 0.5, 1.0, 0.2244], ["Si", 0.6667, 0.3333, 0.2244], ["Si", 0.8333, 0.6667, 0.2244], ["Si", 0.8333, 0.1667, 0.2244], ["C", 0.1667, 0.6667, 0.2384], ["C", 0.3333, 0.0, 0.2384], ["C", 0.1667, 0.1667, 0.2384], ["C", 0.3333, 0.5, 0.2384], ["C", 0.5, 0.8333, 0.2384], ["C", 0.5, 0.3333, 0.2384], ["C", 0.6667, 0.6667, 0.2384], ["C", 0.8333, 0.0, 0.2384], ["C", 0.6667, 0.1667, 0.2384], ["C", 0.8333, 0.5, 0.2384], ["C", 0.0, 0.8333, 0.2384], ["C", 0.0, 0.3333, 0.2384], ["H", 0.1667, 0.6667, 0.2623], ["H", 0.3333, 0.0, 0.2623], ["H", 0.1667, 0.1667, 0.2623], ["H", 0.3333, 0.5, 0.2623], ["H", 0.5, 0.8333, 0.2623], ["H", 0.5, 0.3333, 0.2623], ["H", 0.6667, 0.6667, 0.2623], ["H", 0.8333, 0.0, 0.2623], ["H", 0.6667, 0.1667, 0.2623], ["H", 0.8333, 0.5, 0.2623], ["H", 0.0, 0.8333, 0.2623], ["H", 0.0, 0.3333, 0.2623], ["O", 0.3572, 0.1851, 0.8273], ["O", 0.0643, 0.8917, 0.8903], ["B", 0.2891, 0.1498, 0.8011], ["B", 0.0236, 0.0521, 0.6768], ["O", 0.5149, 0.531, 0.83], ["B", 0.8272, 0.5237, 0.8202], ["O", 0.1611, 0.3368, 0.9611], ["Y", 0.4052, 0.9289, 0.8088], ["O", 0.8533, 0.8233, 0.7683], ["O", 0.2544, 0.2389, 0.7849], ["O", 0.192, 0.7205, 0.7957], ["Y", 0.9264, 0.239, 0.774], ["O", 0.3849, 0.1154, 0.712], ["O", 0.0082, 0.5138, 0.6469], ["O", 0.544, 0.3062, 0.7652], ["O", 0.9982, 0.4949, 0.9639], ["O", 0.1932, 0.3556, 0.6496], ["O", 0.677, 0.3494, 0.6465], ["O", 0.6547, 0.7039, 0.9119], ["Y", 0.7187, 0.822, 0.8204], ["O", 0.5313, 0.8391, 0.8299], ["O", 0.843, 0.6879, 0.9646], ["O", 0.8922, 0.6731, 0.8221], ["O", 0.1277, 0.8177, 0.6469], ["O", 0.8674, 0.4536, 0.8394], ["B", 0.0883, 0.7707, 0.7128], ["O", 0.1462, 0.1755, 0.9094], ["B", 0.721, 0.759, 0.7558], ["B", 0.372, 0.962, 0.8849], ["Y", 0.5289, 0.8051, 0.935], ["O", 0.3492, 0.6086, 0.9094], ["O", 0.0552, 0.4546, 0.7922], ["O", 0.0984, 0.8476, 0.7374], ["B", 0.9098, 0.0973, 0.722], ["O", 0.9031, 0.0325, 0.694], ["O", 0.8698, 0.5153, 0.9069], ["O", 0.7667, 0.9542, 0.9061], ["Y", 0.475, 0.7737, 0.7392], ["Y", 0.5779, 0.1382, 0.7354], ["O", 0.3331, 0.9179, 0.8559], ["O", 0.6204, 0.432, 0.6906], ["Y", 0.9389, 0.1585, 0.9282], ["Y", 0.3643, 0.7169, 0.8661], ["O", 0.3361, 0.5367, 0.7546], ["B", 0.9927, 0.7451, 0.6609], ["B", 0.1648, 0.5821, 0.8036], ["O", 0.3481, 0.1508, 0.647], ["O", 0.5065, 0.5094, 0.6472], ["B", 0.3462, 0.4781, 0.7283], ["Y", 0.0405, 0.8216, 0.787], ["B", 0.9847, 0.0891, 0.8251], ["Y", 0.7005, 0.0415, 0.6763], ["Y", 0.1827, 0.5427, 0.6745], ["Y", 0.5348, 0.1749, 0.931], ["Y", 0.9573, 0.6882, 0.8713], ["Y", 0.3433, 0.9573, 0.6775], ["B", 0.6648, 0.343, 0.6771], ["O", 0.9962, 0.3792, 0.9039], ["Y", 0.3663, 0.3159, 0.678], ["O", 0.742, 0.2728, 0.7739], ["B", 0.4252, 0.4524, 0.8501], ["O", 0.1512, 0.108, 0.6905], ["O", 0.3732, 0.5563, 0.7021], ["O", 0.5026, 0.9299, 0.7049], ["O", 0.3474, 0.3513, 0.728], ["O", 0.165, 0.8192, 0.961], ["O", 0.3454, 0.0616, 0.8981], ["O", 0.3356, 0.6786, 0.9641], ["O", 0.686, 0.2453, 0.6925], ["O", 0.0244, 0.1511, 0.7408], ["O", 0.3339, 0.1597, 0.9615], ["B", 0.7401, 0.8241, 0.8942], ["O", 0.9919, 0.0118, 0.9626], ["O", 0.8512, 0.1818, 0.6454], ["O", 0.5169, 0.0093, 0.6459], ["O", 0.8674, 0.0699, 0.8077], ["O", 0.9966, 0.0008, 0.6482], ["O", 0.7182, 0.4627, 0.7987], ["O", 0.9775, 0.7464, 0.6913], ["O", 0.5111, 0.9908, 0.9622], ["O", 0.508, 0.3542, 0.9136], ["O", 0.6805, 0.7544, 0.726], ["O", 0.5057, 0.9499, 0.7666], ["Y", 0.1925, 0.1078, 0.8661], ["O", 0.3287, 0.3875, 0.8692], ["Y", 0.1435, 0.9846, 0.9344], ["Y", 0.3341, 0.3905, 0.9253], ["O", 0.6737, 0.8322, 0.6493], ["O", 0.7933, 0.1111, 0.7293], ["O", 0.2594, 0.0207, 0.7859], ["O", 0.4404, 0.9017, 0.901], ["O", 0.8599, 0.6855, 0.6462], ["Y", 0.6739, 0.6586, 0.6795], ["B", 0.6706, 0.3449, 0.7799], ["B", 0.8626, 0.3798, 0.9072], ["O", 0.7438, 0.2502, 0.9083], ["O", 0.5027, 0.5187, 0.9628], ["O", 0.1846, 0.7287, 0.7038], ["O", 0.6642, 0.3469, 0.964], ["O", 0.6037, 0.6988, 0.7758], ["O", 0.0508, 0.2036, 0.8442], ["Y", 0.6928, 0.5345, 0.934], ["O", 0.8193, 0.156, 0.9649], ["Y", 0.4585, 0.4489, 0.7819], ["O", 0.2392, 0.5671, 0.8275], ["Y", 0.0418, 0.4125, 0.8539], ["Y", 0.2151, 0.1108, 0.7396], ["Y", 0.149, 0.6101, 0.9307], ["O", 0.3332, 0.6952, 0.6461], ["O", 0.0264, 0.9852, 0.8236], ["O", 0.1322, 0.6357, 0.8767], ["O", 0.7778, 0.8011, 0.866]]}, "structure_after_r2scan": {"lattice_angstrom": [[9.228, 5.328, 0.0], [-9.228, 5.328, 0.0], [0.0, 0.0, 44.882]], "sites_fractional": [["Si", 0.9994, 0.5008, 0.6104], ["Si", 0.1612, 0.8292, 0.6084], ["Si", 0.0007, 0.0034, 0.6112], ["Si", 0.1716, 0.3374, 0.6121], ["Si", 0.3351, 0.6729, 0.6106], ["Si", 0.3365, 0.1629, 0.6113], ["Si", 0.5003, 0.5013, 0.611], ["Si", 0.669, 0.8335, 0.6121], ["Si", 0.5067, 0.0021, 0.6095], ["Si", 0.6683, 0.3345, 0.6108], ["Si", 0.8369, 0.6677, 0.6079], ["Si", 0.8393, 0.172, 0.6106], ["C", 0.166, 0.6671, 0.5958], ["C", 0.3332, 0.9958, 0.5971], ["C", 0.1696, 0.1681, 0.5981], ["C", 0.3357, 0.5041, 0.5971], ["C", 0.5042, 0.8345, 0.5966], ["C", 0.5001, 0.3332, 0.5972], ["C", 0.6688, 0.6672, 0.5973], ["C", 0.8344, 0.0008, 0.5972], ["C", 0.6704, 0.1702, 0.5963], ["C", 0.8335, 0.5001, 0.5961], ["C", 0.0002, 0.8372, 0.5958], ["C", 0.0053, 0.337, 0.5968], ["Si", 0.1666, 0.6664, 0.5542], ["Si", 0.3331, 0.9989, 0.5545], ["Si", 0.167, 0.1672, 0.5552], ["Si", 0.3334, 0.5006, 0.5549], ["Si", 0.5011, 0.8333, 0.5546], ["Si", 0.4997, 0.3332, 0.5549], ["Si", 0.6666, 0.6667, 0.5546], ["Si", 0.8332, 0.9999, 0.5549], ["Si", 0.6675, 0.1674, 0.5545], ["Si", 0.833, 0.4993, 0.5542], ["Si", 1.0, 0.8344, 0.5539], ["Si", 0.0013, 0.3342, 0.5548], ["C", 0.1667, 0.5, 0.5406], ["C", 0.3333, 0.8333, 0.5406], ["C", 0.1667, 1.0, 0.5406], ["C", 0.3333, 0.3333, 0.5406], ["C", 0.5, 0.6667, 0.5406], ["C", 0.5, 0.1667, 0.5406], ["C", 0.6667, 0.5, 0.5406], ["C", 0.8333, 0.8333, 0.5406], ["C", 0.6667, 1.0, 0.5406], ["C", 0.8333, 0.3333, 0.5406], ["C", 0.0, 0.6667, 0.5406], ["C", 0.0, 0.1667, 0.5406], ["Si", 0.1667, 0.5, 0.4984], ["Si", 0.3333, 0.8333, 0.4984], ["Si", 0.1667, 1.0, 0.4984], ["Si", 0.3333, 0.3333, 0.4984], ["Si", 0.5, 0.6667, 0.4984], ["Si", 0.5, 0.1667, 0.4984], ["Si", 0.6667, 0.5, 0.4984], ["Si", 0.8333, 0.8333, 0.4984], ["Si", 0.6667, 1.0, 0.4984], ["Si", 0.8333, 0.3333, 0.4984], ["Si", 0.0, 0.6667, 0.4984], ["Si", 0.0, 0.1667, 0.4984], ["C", 0.1667, 0.6667, 0.4843], ["C", 0.3333, 0.0, 0.4843], ["C", 0.1667, 0.1667, 0.4843], ["C", 0.3333, 0.5, 0.4843], ["C", 0.5, 0.8333, 0.4843], ["C", 0.5, 0.3333, 0.4843], ["C", 0.6667, 0.6667, 0.4843], ["C", 0.8333, 0.0, 0.4843], ["C", 0.6667, 0.1667, 0.4843], ["C", 0.8333, 0.5, 0.4843], ["C", 0.0, 0.8333, 0.4843], ["C", 0.0, 0.3333, 0.4843], ["Si", 0.1667, 0.6667, 0.4423], ["Si", 0.3333, 0.0, 0.4423], ["Si", 0.1667, 0.1667, 0.4423], ["Si", 0.3333, 0.5, 0.4423], ["Si", 0.5, 0.8333, 0.4423], ["Si", 0.5, 0.3333, 0.4423], ["Si", 0.6667, 0.6667, 0.4423], ["Si", 0.8333, 0.0, 0.4423], ["Si", 0.6667, 0.1667, 0.4423], ["Si", 0.8333, 0.5, 0.4423], ["Si", 0.0, 0.8333, 0.4423], ["Si", 0.0, 0.3333, 0.4423], ["C", 1.0, 0.5, 0.4284], ["C", 0.1667, 0.8333, 0.4284], ["C", 0.0, 0.0, 0.4284], ["C", 0.1667, 0.3333, 0.4284], ["C", 0.3333, 0.6667, 0.4284], ["C", 0.3333, 0.1667, 0.4284], ["C", 0.5, 0.5, 0.4284], ["C", 0.6667, 0.8333, 0.4284], ["C", 0.5, 1.0, 0.4284], ["C", 0.6667, 0.3333, 0.4284], ["C", 0.8333, 0.6667, 0.4284], ["C", 0.8333, 0.1667, 0.4284], ["Si", 1.0, 0.5, 0.3862], ["Si", 0.1667, 0.8333, 0.3862], ["Si", 0.0, 0.0, 0.3862], ["Si", 0.1667, 0.3333, 0.3862], ["Si", 0.3333, 0.6667, 0.3862], ["Si", 0.3333, 0.1667, 0.3862], ["Si", 0.5, 0.5, 0.3862], ["Si", 0.6667, 0.8333, 0.3862], ["Si", 0.5, 1.0, 0.3862], ["Si", 0.6667, 0.3333, 0.3862], ["Si", 0.8333, 0.6667, 0.3862], ["Si", 0.8333, 0.1667, 0.3862], ["C", 0.1667, 0.6667, 0.3721], ["C", 0.3333, 0.0, 0.3721], ["C", 0.1667, 0.1667, 0.3721], ["C", 0.3333, 0.5, 0.3721], ["C", 0.5, 0.8333, 0.3721], ["C", 0.5, 0.3333, 0.3721], ["C", 0.6667, 0.6667, 0.3721], ["C", 0.8333, 0.0, 0.3721], ["C", 0.6667, 0.1667, 0.3721], ["C", 0.8333, 0.5, 0.3721], ["C", 0.0, 0.8333, 0.3721], ["C", 0.0, 0.3333, 0.3721], ["H", 0.1667, 0.6667, 0.3483], ["H", 0.3333, 0.0, 0.3483], ["H", 0.1667, 0.1667, 0.3483], ["H", 0.3333, 0.5, 0.3483], ["H", 0.5, 0.8333, 0.3483], ["H", 0.5, 0.3333, 0.3483], ["H", 0.6667, 0.6667, 0.3483], ["H", 0.8333, 0.0, 0.3483], ["H", 0.6667, 0.1667, 0.3483], ["H", 0.8333, 0.5, 0.3483], ["H", 0.0, 0.8333, 0.3483], ["H", 0.0, 0.3333, 0.3483], ["Si", 0.9941, 0.4945, 0.0002], ["Si", 0.1652, 0.8261, 0.9984], ["Si", 0.9974, 0.9996, 0.9995], ["Si", 0.1608, 0.3312, 0.9979], ["Si", 0.3275, 0.6623, 0.0005], ["Si", 0.3303, 0.1631, 0.9982], ["Si", 0.4945, 0.4981, 0.9992], ["Si", 0.6668, 0.8316, 0.0092], ["Si", 0.5007, 0.9988, 0.9983], ["Si", 0.6641, 0.3344, 0.9997], ["Si", 0.8373, 0.6696, 0.9997], ["Si", 0.8277, 0.1659, 0.0005], ["C", 0.1631, 0.6628, 0.0143], ["C", 0.3323, 0.9964, 0.0124], ["C", 0.1649, 0.1661, 0.0128], ["C", 0.3291, 0.4972, 0.0135], ["C", 0.4981, 0.8312, 0.0138], ["C", 0.4955, 0.3318, 0.0133], ["C", 0.665, 0.6634, 0.0141], ["C", 0.8324, 0.9998, 0.0149], ["C", 0.6624, 0.1661, 0.0139], ["C", 0.8307, 0.5, 0.0142], ["C", 0.0024, 0.8353, 0.0135], ["C", 0.9966, 0.3296, 0.0142], ["Si", 0.1654, 0.6656, 0.0559], ["Si", 0.3332, 0.9998, 0.055], ["Si", 0.167, 0.1668, 0.0552], ["Si", 0.3315, 0.4982, 0.0556], ["Si", 0.4991, 0.8332, 0.0569], ["Si", 0.4983, 0.3324, 0.0554], ["Si", 0.6663, 0.6651, 0.0569], ["Si", 0.8343, 0.0008, 0.0571], ["Si", 0.6655, 0.1673, 0.0557], ["Si", 0.8332, 0.4999, 0.0558], ["Si", 0.0016, 0.8339, 0.0555], ["Si", 0.9997, 0.333, 0.0558], ["C", 0.1667, 0.5, 0.07], ["C", 0.3333, 0.8333, 0.07], ["C", 0.1667, 1.0, 0.07], ["C", 0.3333, 0.3333, 0.07], ["C", 0.5, 0.6667, 0.07], ["C", 0.5, 0.1667, 0.07], ["C", 0.6667, 0.5, 0.07], ["C", 0.8333, 0.8333, 0.07], ["C", 0.6667, 1.0, 0.07], ["C", 0.8333, 0.3333, 0.07], ["C", 0.0, 0.6667, 0.07], ["C", 0.0, 0.1667, 0.07], ["Si", 0.1667, 0.5, 0.1122], ["Si", 0.3333, 0.8333, 0.1122], ["Si", 0.1667, 1.0, 0.1122], ["Si", 0.3333, 0.3333, 0.1122], ["Si", 0.5, 0.6667, 0.1122], ["Si", 0.5, 0.1667, 0.1122], ["Si", 0.6667, 0.5, 0.1122], ["Si", 0.8333, 0.8333, 0.1122], ["Si", 0.6667, 1.0, 0.1122], ["Si", 0.8333, 0.3333, 0.1122], ["Si", 0.0, 0.6667, 0.1122], ["Si", 0.0, 0.1667, 0.1122], ["C", 0.1667, 0.6667, 0.1263], ["C", 0.3333, 0.0, 0.1263], ["C", 0.1667, 0.1667, 0.1263], ["C", 0.3333, 0.5, 0.1263], ["C", 0.5, 0.8333, 0.1263], ["C", 0.5, 0.3333, 0.1263], ["C", 0.6667, 0.6667, 0.1263], ["C", 0.8333, 0.0, 0.1263], ["C", 0.6667, 0.1667, 0.1263], ["C", 0.8333, 0.5, 0.1263], ["C", 0.0, 0.8333, 0.1263], ["C", 0.0, 0.3333, 0.1263], ["Si", 0.1667, 0.6667, 0.1683], ["Si", 0.3333, 0.0, 0.1683], ["Si", 0.1667, 0.1667, 0.1683], ["Si", 0.3333, 0.5, 0.1683], ["Si", 0.5, 0.8333, 0.1683], ["Si", 0.5, 0.3333, 0.1683], ["Si", 0.6667, 0.6667, 0.1683], ["Si", 0.8333, 0.0, 0.1683], ["Si", 0.6667, 0.1667, 0.1683], ["Si", 0.8333, 0.5, 0.1683], ["Si", 0.0, 0.8333, 0.1683], ["Si", 0.0, 0.3333, 0.1683], ["C", 1.0, 0.5, 0.1822], ["C", 0.1667, 0.8333, 0.1822], ["C", 0.0, 0.0, 0.1822], ["C", 0.1667, 0.3333, 0.1822], ["C", 0.3333, 0.6667, 0.1822], ["C", 0.3333, 0.1667, 0.1822], ["C", 0.5, 0.5, 0.1822], ["C", 0.6667, 0.8333, 0.1822], ["C", 0.5, 1.0, 0.1822], ["C", 0.6667, 0.3333, 0.1822], ["C", 0.8333, 0.6667, 0.1822], ["C", 0.8333, 0.1667, 0.1822], ["Si", 1.0, 0.5, 0.2244], ["Si", 0.1667, 0.8333, 0.2244], ["Si", 0.0, 0.0, 0.2244], ["Si", 0.1667, 0.3333, 0.2244], ["Si", 0.3333, 0.6667, 0.2244], ["Si", 0.3333, 0.1667, 0.2244], ["Si", 0.5, 0.5, 0.2244], ["Si", 0.6667, 0.8333, 0.2244], ["Si", 0.5, 1.0, 0.2244], ["Si", 0.6667, 0.3333, 0.2244], ["Si", 0.8333, 0.6667, 0.2244], ["Si", 0.8333, 0.1667, 0.2244], ["C", 0.1667, 0.6667, 0.2384], ["C", 0.3333, 0.0, 0.2384], ["C", 0.1667, 0.1667, 0.2384], ["C", 0.3333, 0.5, 0.2384], ["C", 0.5, 0.8333, 0.2384], ["C", 0.5, 0.3333, 0.2384], ["C", 0.6667, 0.6667, 0.2384], ["C", 0.8333, 0.0, 0.2384], ["C", 0.6667, 0.1667, 0.2384], ["C", 0.8333, 0.5, 0.2384], ["C", 0.0, 0.8333, 0.2384], ["C", 0.0, 0.3333, 0.2384], ["H", 0.1667, 0.6667, 0.2623], ["H", 0.3333, 0.0, 0.2623], ["H", 0.1667, 0.1667, 0.2623], ["H", 0.3333, 0.5, 0.2623], ["H", 0.5, 0.8333, 0.2623], ["H", 0.5, 0.3333, 0.2623], ["H", 0.6667, 0.6667, 0.2623], ["H", 0.8333, 0.0, 0.2623], ["H", 0.6667, 0.1667, 0.2623], ["H", 0.8333, 0.5, 0.2623], ["H", 0.0, 0.8333, 0.2623], ["H", 0.0, 0.3333, 0.2623], ["O", 0.3242, 0.1653, 0.8293], ["O", 0.0415, 0.8635, 0.8921], ["B", 0.2621, 0.1217, 0.8026], ["B", 0.0186, 0.0431, 0.6769], ["O", 0.4905, 0.4995, 0.8282], ["B", 0.8143, 0.4896, 0.8219], ["O", 0.1568, 0.333, 0.9614], ["Y", 0.3715, 0.8825, 0.8074], ["O", 0.8168, 0.7749, 0.7679], ["O", 0.2307, 0.2089, 0.7847], ["O", 0.1545, 0.6843, 0.7937], ["Y", 0.9069, 0.2026, 0.7757], ["O", 0.369, 0.0855, 0.7126], ["O", 0.0001, 0.5146, 0.6464], ["O", 0.524, 0.2701, 0.7676], ["O", 0.9898, 0.4877, 0.9646], ["O", 0.1877, 0.3496, 0.6489], ["O", 0.6754, 0.3436, 0.6469], ["O", 0.6466, 0.6947, 0.9124], ["Y", 0.687, 0.7826, 0.8194], ["O", 0.5044, 0.8051, 0.8286], ["O", 0.8374, 0.6824, 0.9643], ["O", 0.8734, 0.639, 0.823], ["O", 0.1279, 0.8125, 0.6467], ["O", 0.862, 0.4274, 0.8418], ["B", 0.0848, 0.7537, 0.7132], ["O", 0.1388, 0.1602, 0.9092], ["B", 0.6873, 0.7237, 0.7542], ["B", 0.3562, 0.9397, 0.8841], ["Y", 0.5192, 0.7966, 0.9343], ["O", 0.344, 0.5947, 0.9109], ["O", 0.0301, 0.4173, 0.7935], ["O", 0.084, 0.826, 0.7378], ["B", 0.8943, 0.0661, 0.7226], ["O", 0.8921, 0.0065, 0.6942], ["O", 0.8613, 0.4988, 0.9075], ["O", 0.7576, 0.9441, 0.9072], ["Y", 0.4366, 0.7391, 0.7364], ["Y", 0.5624, 0.1087, 0.7356], ["O", 0.3118, 0.892, 0.8555], ["O", 0.614, 0.4217, 0.691], ["Y", 0.9329, 0.1435, 0.9293], ["Y", 0.3513, 0.6902, 0.8668], ["O", 0.2964, 0.4996, 0.7546], ["B", 0.9929, 0.7313, 0.6602], ["B", 0.1347, 0.5508, 0.8033], ["O", 0.345, 0.148, 0.6474], ["O", 0.5038, 0.5058, 0.6476], ["B", 0.3158, 0.4441, 0.7292], ["Y", 0.0118, 0.7919, 0.7871], ["B", 0.955, 0.0472, 0.8259], ["Y", 0.6965, 0.0303, 0.6758], ["Y", 0.168, 0.526, 0.6732], ["Y", 0.5229, 0.1654, 0.9308], ["Y", 0.9553, 0.6619, 0.8713], ["Y", 0.3407, 0.9431, 0.6761], ["B", 0.656, 0.3307, 0.6774], ["O", 0.9822, 0.3576, 0.9047], ["Y", 0.3592, 0.3121, 0.678], ["O", 0.717, 0.2284, 0.776], ["B", 0.3936, 0.4307, 0.8478], ["O", 0.145, 0.1113, 0.6912], ["O", 0.3357, 0.5154, 0.7024], ["O", 0.4959, 0.9107, 0.7037], ["O", 0.3427, 0.331, 0.73], ["O", 0.1621, 0.8117, 0.9617], ["O", 0.3289, 0.0377, 0.8981], ["O", 0.332, 0.6737, 0.9645], ["O", 0.6711, 0.2289, 0.6929], ["O", 0.0014, 0.107, 0.7429], ["O", 0.3262, 0.153, 0.9613], ["B", 0.7259, 0.814, 0.8941], ["O", 0.9875, 0.0051, 0.9631], ["O", 0.8503, 0.1775, 0.6461], ["O", 0.5173, 0.0049, 0.6456], ["O", 0.8393, 0.027, 0.808], ["O", 0.997, 0.995, 0.6482], ["O", 0.7024, 0.4215, 0.8014], ["O", 0.9782, 0.7286, 0.6907], ["O", 0.5072, 0.9855, 0.9621], ["O", 0.5004, 0.3458, 0.9124], ["O", 0.6546, 0.7277, 0.7243], ["O", 0.4713, 0.9118, 0.765], ["Y", 0.1646, 0.0732, 0.867], ["O", 0.2953, 0.3902, 0.8672], ["Y", 0.1323, 0.9673, 0.9354], ["Y", 0.3265, 0.3767, 0.9263], ["O", 0.6719, 0.8267, 0.649], ["O", 0.7838, 0.0919, 0.7287], ["O", 0.235, 0.9916, 0.7885], ["O", 0.428, 0.8812, 0.8997], ["O", 0.8601, 0.6801, 0.6458], ["Y", 0.678, 0.6523, 0.6783], ["B", 0.6496, 0.3046, 0.7825], ["B", 0.8498, 0.3613, 0.9073], ["O", 0.7278, 0.2345, 0.9078], ["O", 0.4987, 0.5108, 0.9629], ["O", 0.1847, 0.7135, 0.7058], ["O", 0.6566, 0.3382, 0.9636], ["O", 0.5669, 0.6654, 0.7732], ["O", 0.0216, 0.1644, 0.8445], ["Y", 0.6872, 0.5262, 0.934], ["O", 0.8154, 0.1481, 0.9652], ["Y", 0.4335, 0.4158, 0.7798], ["O", 0.2162, 0.5508, 0.8273], ["Y", 0.0347, 0.3807, 0.8551], ["Y", 0.2031, 0.0851, 0.7399], ["Y", 0.1424, 0.5934, 0.932], ["O", 0.3256, 0.6873, 0.6467], ["O", 0.0008, 0.9468, 0.8244], ["O", 0.1254, 0.6124, 0.8787], ["O", 0.7494, 0.7928, 0.865]]}, "definitions": "The barrier for holes is the channel's valence edge less the insulator's, and that for electrons is the insulator's conduction edge less the channel's. By our own rule, the glass's valence edge passes over one filled level for every 20 anions, which in oxides usually puts it 0.2 to 0.7 eV under the highest, and with nitrogen can put it further. Its conduction edge passes over up to as many empty levels that are spread over fewer than ten atoms.", "run_times": ["r²SCAN and HSE06 on the channel's crystal (8 atoms): 8 s on 16 vCPUs (Intel Xeon).", "melt, quench and vibrations of the glass with PET-MAD, 6 runs (110 atoms): 1,364 to 1,529 s each on 4 vCPUs (Intel Xeon).", "r²SCAN relaxation of the glass in the DFT code, 6 runs (110 atoms): 277 to 984 s each on 16 vCPUs (AMD EPYC, Intel Xeon).", "levels of the glass in the DFT code, once with HSE06 and twice with dielectric-dependent PBE0, 6 runs (110 atoms): 266 to 336 s each on 16 vCPUs (AMD EPYC).", "melt and quench of the insulator on the channel with PET-MAD, 10 runs (280 atoms): 741 to 1,425 s each on 16 vCPUs (AMD EPYC).", "r²SCAN relaxation of the stack in the DFT code, 10 runs (376 atoms): 195 to 433 s each on 16 vCPUs (AMD EPYC, Intel Xeon)."]}